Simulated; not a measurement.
{"formula": "KSc2F7", "space_group": "Cmmm", "property": "point defect", "of": {"defect": "interstitial H"}, "method": {"name": "DD-RSH-CAM supercell at one k-point, with the atoms held where r²SCAN left them after a search in PBEsol, and corrected for its size", "program": "VASP 6.6.1, with our DFT code for the band gap and the permittivities, and pydefect 0.10.1 for the correction", "known_error": "Hydrogen's levels were 0.13 eV from measured ones on average in eight semiconductors, though in wide gaps it came out deep where a shallow state is also seen."}, "notes": ["Charges from +1 to −1 were calculated, in a supercell of 60 atoms whose images lie 10.2 Å apart. There, at one mean-value k-point, away from Γ, VASP relaxed eleven defect structures with PBEsol, and then, with r²SCAN, the best at each charge that the defect held. A relaxation stops, often at its first step in the second functional, once it is predicted to gain under 4 meV more in the first or 8 meV in the second, and that gain is counted. One that runs out of steps may have up to 50 meV left. The size correction (after Kumagai and Oba) uses a static permittivity of 7.5 to 11.6 by axis.", "Only its likeliest places were calculated, so a lower one may have been missed. Only the nearest neighbours are listed, so longer bonds may be left out.", "In our tests on seven alkali halides, DD-RSH-CAM's gap was within 0.45 eV of the measured one in five, and 0.8 and 1.3 eV too wide in the two fluorides. So this gap may be too wide, and levels may lie nearer one edge or both than is given.", "The remaining notes are on the crystal's structure and ground state.", "The gap of a halide in r²SCAN is typically 25 to 35% too narrow, by our tests."], "values": {"host_band_gap_eV": 12.92, "stable_charges": [1, -1], "transition_levels": [{"charges": "+1/-1", "above_valence_band_eV": 8.88, "below_conduction_band_eV": 4.05}]}, "structure": {"cell": {"a": 6.525, "b": 10.59, "c": 4.043}, "sites": [["K", "2a", 0, 0, 0], ["Sc", "4j", 0, 0.3068, 0.5], ["F", "2c", 0.5, 0, 0.5], ["F", "4i", 0, 0.2968, 0], ["F", "8q", 0.1893, 0.1444, 0.5]], "relaxed_in": "r²SCAN", "starting_structure": "a calculated one from the Materials Project"}, "ground_state": {"method": "r²SCAN", "program": "our DFT code", "energy_above_hull_meV_per_atom": 0, "magnetic_order": "none"}, "notes_on_the_results": {"notes": ["VASP then ran DD-RSH-CAM on three of the defect's structures and on the perfect cell, with the atoms held. Those are the states that were stable in r²SCAN or might become so, and the hybrid hasn't tested any other charge. The valence-band top is the perfect cell's highest level, moved by r²SCAN's step from its k-point to the true top, and the gap of 12.9 eV is DD-RSH-CAM's by our DFT code. DD-RSH-CAM's share of exact exchange falls from 100% at short range to 44% at long range, which is the inverse of the crystal's electronic permittivity, and is half way between at 0.3 Å.", "As the Fermi level rises through the gap, the defect's charge goes from +1 to −1. (+1/−1) lies 8.88 eV above the valence-band top and 4.05 eV below the conduction-band bottom. It takes more than one electron at once (negative U), and there the charge 0 lies 0.74 eV higher.", "Counting from the valence-band top, the study from r²SCAN's energies, in HSE06's gap of 8.3 eV, has (+1/−1) at 5.88 eV. That puts (+1/−1) 2.47 eV below HSE06's conduction-band bottom.", "At a charge of +1, it has 2 F at 1.12 to 1.17 Å, and 2 F atoms have moved 0.9 Å towards it. At a charge of −1, it has 2 Sc at 2.09 Å and 1 F at 2.24 Å, and one F atom has moved 1.0 Å away from it."]}, "run_times": {"this_property": ["Our DFT code, r²SCAN DFPT permittivity and Born charges with their ground state (10 atoms, 72 k-points, further k-points of its own for the field's response): 9 s on 16 vCPUs (AMD EPYC).", "Our DFT code, RPA@r²SCAN dielectric matrix at one q-point with its ground state (10 atoms, 4 k-points, 1,254 empty bands, 150 eV screening cutoff): 17 s on 16 vCPUs (Intel Xeon).", "Our DFT code, DD-RSH-CAM single point (10 atoms, 45 k-points): 19 s on 16 vCPUs (Intel Xeon).", "Our DFT code, DD-RSH-CAM's screened stand-in single point with band energies (10 atoms, 45 k-points, bands at 3 k-points): 32 s on 16 vCPUs (AMD EPYC).", "Our DFT code, r²SCAN single point (10 atoms, 72 k-points): 8 s on 4 vCPUs (Intel Xeon).", "Our DFT code, HSE06 single point with band energies (10 atoms, 45 k-points, bands at 3 k-points): 15 s on 16 vCPUs (Intel Xeon).", "Our DFT code, r²SCAN single point with band energies (10 atoms, 175 k-points, bands at 4 k-points): 14 s on 4 vCPUs (Intel Xeon).", "Our DFT code, r²SCAN DFPT Γ-point phonons, permittivity and Born charges with their ground state (10 atoms, 72 k-points, further k-points of its own for the field's response): 17 s on 16 vCPUs (AMD EPYC).", "pydefect, finite-size charge corrections, 13 runs: 1 to 3 s each on 4 vCPUs (AMD EPYC), summing to 30 s.", "Its runs, timed or not, include those on the perfect crystal, and the semilocal search for the defect's structures."]}}